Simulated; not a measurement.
{"step": "AlH3* → AlH2* + H*", "face": "Cu(111)", "about": "Part of a network of reactions for the thermal atomic layer deposition of Cu on itself. The slab was cut from the crystal at rev-vdW-DF2's lattice (a = 3.608 Å), and is 6.2 Å thick, with its lowest 50% of atoms held. In rev-vdW-DF2's tests of this slab with Cl, CO and an adatom, a finer k-mesh than the energies' moved an energy of adsorption by up to 0.02 eV (1.4%), a wider cell (where the site was the same) by 0.03 eV (2.2%), and more held layers by 0.04 eV (3.0%), where the percentages are of those energies' mean size.", "method": "Plane-wave PAW DFT in our DFT code. rev-vdW-DF2 made the structures and vibrations, from starts that learned potentials proposed, and r²SCAN+rVV10, optB88-vdW and RPBE are single points on those structures. optB88-vdW is close kin to rev-vdW-DF2, so their agreement shows little, and RPBE has no dispersion, so it binds large fragments too weakly. A star marks what is adsorbed. Each fragment is alone in its cell on a clean face, where a film that grows is crowded and rough. Energies are electronic, with no zero-point energy unless they say so. The slab is Cu64, with its lowest 32 atoms held, in a cell of 0.90 nm² by 22.5 Å, with a dipole correction. Its k-mesh is 2×2 shifted for structures and 4×4 shifted for energies, which are extrapolated from a Gaussian smearing of 0.2 eV. Each energy had a search for lower electronic states. rev-vdW-DF2's also tested for a magnet, and the other methods have spin only where it found one. Wavenumbers are with the slab held still, so by the reduced mass the stretch of a bond to one of its atoms is too low, by up to about half where that atom is much the lighter. Reactants and products are each at their lowest found, and apart, from runs that aren't among those timed here. Free molecules and solids were relaxed in rev-vdW-DF2 too, in cells and meshes of their own, and each method has one cutoff for them and the slab. Atoms count as bonded within 1.22 times the sum of their covalent radii plus 0.1 Å, and hollows of different stacking aren't told apart.", "search": "The learned potential PET-MAD began 18 scans and 40 guesses with the bonds half made, and refined the lowest, which it also tried at 24 other places. Another learned potential climbed from 32 copies of the lowest tops. DFT tried 3 of the lowest paths, and a lower one may exist. Moves between sites and conformers are taken to be faster than the step. One calculator jumped between all these structures, which is the likely cause of any warning on its trajectory's energy.", "known_errors": ["Against 15 barriers of small molecules on Ru, Rh, Ir and NiAl, derived from measurements (three are those of functionals that match molecular beams, one of them RPBE), the mean absolute error was 0.41 eV (46% of the mean size) in rev-vdW-DF2, 0.50 (55%) in r²SCAN+rVV10, 0.35 (39%) in optB88-vdW and 0.16 (18%) in RPBE. On average rev-vdW-DF2 put the 7 from the gas 0.56 eV (77%) too low, the 5 splittings on the surface 0.29 eV (31%) too low and the 3 recombinations 0.28 eV (22%) too high. In rev-vdW-DF2, 29 differences between them of over 0.2 eV (0.87 on average) were 58% off, and 86% had the right sign. So rev-vdW-DF2 missed our pass mark (0.2 eV and 25%, with differences under 50% off and 85% right in sign). RPBE met it. Trends between faces are barely tested. No measured case had a halogen, a precursor or a large ligand, or was on Mo or a silicide.", "In all 26 whole reactions that were checked against tabulated enthalpies (of metal halides, carbonyls and RuO₄), all four methods put the way from the gaseous precursor to the film too far uphill, by a mean 1.6 to 1.9 eV a molecule (47% to 57% of the mean size). Their spread doesn't show this error, and how it's shared among the steps is unknown.", "A random 162 steps were searched again on PET-MAD alone, about three times as hard and from another seed. In rev-vdW-DF2 its top was over 0.1 eV lower (about 14% of a typical barrier) in 24, and that much higher in 11. Only 10 of the lower ones were converged saddles that lead to the products, and those were at most 0.5 eV lower.", "As a test of the program alone, VASP made r²SCAN+rVV10 single points on the same structures for 1099 steps of smaller fragments without spin. Its barriers differed from our DFT code's by a mean 0.004 eV (0.6% of their mean size), and by at most 0.03."], "outcome": "The top is a saddle that was converged on DFT's forces, with a negative curvature along its mode. DFT relaxations from its two sides gave the structures before and after it. Those could stop at 0.05 eV/Å, so either may be a shelf and no true minimum.", "top_above_the_reactants_eV": {"rev-vdW-DF2": 0.05, "r²SCAN+rVV10": 0.04, "optB88-vdW": 0.08, "RPBE": 0.05, "range": "0.04 eV, of values near zero (0.04 eV without RPBE)"}, "top_above_the_free_molecule_eV": {"rev-vdW-DF2": -1.74, "r²SCAN+rVV10": -2.22, "optB88-vdW": -1.61, "RPBE": -1.16, "range": "1.06 eV, 63% of their mean size (0.61 eV without RPBE)", "signs": "agree"}, "reaction_energy_eV": {"rev-vdW-DF2": -0.05, "r²SCAN+rVV10": -0.07, "optB88-vdW": -0.01, "RPBE": -0.07, "range": "0.06 eV, of values near zero (0.06 eV without RPBE)", "signs": "too near zero to tell"}, "rates": {"about": "By transition-state theory, at kT/h over the highest in free energy of the top and the two sides, with no tunnelling, diffusion or count of equivalent paths. Where two fragments meet, a constant is per site, and is to be multiplied by both coverages. The adsorbate's atoms vibrate harmonically on a rigid slab, with imaginary modes and those under 50 cm⁻¹ raised to that, which understates the entropy of what is loosely bound.", "°C": [200, 300, 400], "forward": {"rev-vdW-DF2_zero_point_change_to_the_top_eV": -0.05, "rev-vdW-DF2_prefactor_over_the_top_at_300_°C_per_s": "7.0e+12", "log10_rate_constant_per_s": {"rev-vdW-DF2": [12.9, 12.9, 12.9], "r²SCAN+rVV10": [13.0, 13.0, 13.0], "optB88-vdW": [12.6, 12.7, 12.7], "RPBE": [12.9, 12.9, 12.9], "range": [0.4, 0.3, 0.3], "range_without_RPBE": [0.4, 0.3, 0.3]}}, "backward": {"rev-vdW-DF2_zero_point_change_to_the_top_eV": -0.03, "rev-vdW-DF2_prefactor_over_the_top_at_300_°C_per_s": "5.9e+12", "log10_rate_constant_per_s": {"rev-vdW-DF2": [12.0, 12.2, 12.3], "r²SCAN+rVV10": [11.9, 12.1, 12.2], "optB88-vdW": [12.1, 12.2, 12.4], "RPBE": [11.8, 12.0, 12.1], "range": [0.3, 0.2, 0.3], "range_without_RPBE": [0.2, 0.1, 0.2]}}, "from_the_gas": {"about": "Of an ideal gas that is trapped at every collision, and then either leaves or takes this step, on 15 sites a nm².", "collisions_per_site_and_s_at_10_Pa": [15000.0, 13000.0, 12000.0], "log10_chance_per_collision": {"rev-vdW-DF2": [0.0, 0.0, 0.0], "r²SCAN+rVV10": [0.0, 0.0, 0.0], "optB88-vdW": [0.0, 0.0, 0.0], "RPBE": [0.0, 0.0, 0.0], "range": [0.0, 0.0, 0.0], "range_without_RPBE": [0.0, 0.0, 0.0]}}}, "in_rev-vdW-DF2": {"apart": {"AlH3*": "Al to 3 Cu; H to 1 Cu (×2)", "AlH2*": "Al to 3 Cu; H to 1 Cu", "H*": "H to 3 Cu"}, "along_the_path": {"before": {"eV_against_the_top_on_the_structures_mesh": -0.05, "parting_Al1–H2_Å": 1.78, "bonded": "Al to 3 Cu; H to 1 Cu (×2)"}, "top": {"eV_against_the_top_on_the_structures_mesh": 0.0, "parting_Al1–H2_Å": 1.95, "bonded": "Al to 3 Cu; H to 1 Cu (×2)"}, "after": {"eV_against_the_top_on_the_structures_mesh": -0.05, "parting_Al1–H2_Å": 2.85, "bonded": "Al to 3 Cu; H to 3 Cu; H to 1 Cu"}}, "at_the_top": {"bonds_to_the_slab_Å": {"Al1–Cu(s)": [2.41, 2.45, 2.52], "H2–Cu(s)": [1.64], "H4–Cu(s)": [1.64]}, "own_bonds_Å": {"Al1–H2": 1.95, "Al1–H3": 1.58, "Al1–H4": 1.77}, "bader_charge_e": 0.29, "bader_charges_e": {"Al1": 1.94, "H2": -0.44, "H3": -0.68, "H4": -0.54}, "work_function_eV": {"clean": 5.02, "with_it": 4.98}, "d_band_centre_of_the_bonded_atoms_when_clean_eV": -2.44, "largest_move_of_a_slab_atom_Å": 0.12, "wavenumbers_cm-1": "106i 136 152 272 369 422 468 628 1110 1284 1341 1896", "structure_Å": "Al1 0.00 0.00 1.94; H2 -1.00 1.55 1.31; H3 -0.23 -0.24 3.48; H4 1.58 0.75 1.66; Cu(s) 0.02 -1.63 0.01; Cu(s) -1.30 0.60 0.00; Cu(s) 1.44 0.57 0.04"}}, "notes": ["No barrier was sought between the gas and its adsorbed state."], "run_times": ["a search for a fragment's poses with the learned potential PET-MAD (68 atoms): 163 s on 16 vCPUs (Intel Xeon).", "a search for a step's saddles with the learned potential PET-MAD (68 atoms): 727 s on 16 vCPUs (Intel Xeon).", "rev-vdW-DF2 search for a saddle and its ends in our DFT code, with the learned potential PET-MAD choosing the steps, 2 runs (68 atoms): 207 to 622 s each on 16 vCPUs (AMD EPYC, Intel Xeon).", "rev-vdW-DF2 relaxation of a slab in our DFT code (64 atoms): 33 s on 16 vCPUs (AMD EPYC).", "rev-vdW-DF2 single point on a slab in our DFT code, with a search for lower electronic states, 3 runs (64 to 68 atoms): 61 to 339 s each on 16 vCPUs (AMD EPYC, Intel Xeon).", "r²SCAN+rVV10 single point on a slab in our DFT code, with a search for lower electronic states, 2 runs (64 to 68 atoms): 156 to 287 s each on 16 vCPUs (AMD EPYC).", "optB88-vdW single point on a slab in our DFT code, with a search for lower electronic states, 2 runs (64 to 68 atoms): 51 to 56 s each on 16 vCPUs (AMD EPYC).", "RPBE single point on a slab in our DFT code, with a search for lower electronic states, 2 runs (64 to 68 atoms): 37 to 42 s each on 16 vCPUs (AMD EPYC).", "searches for saddles and their ends with a learned potential, and not DFT (68 atoms): 17 s on one shared H100.", "rev-vdW-DF2 force constants of an adsorbate by finite differences in our DFT code (68 atoms): 1,289 s on 16 vCPUs (Intel Xeon)."]}